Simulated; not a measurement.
{"material": "amorphous SiO₂/largely crystalline HfO₂ with an oxide layer of 75% Sn and 25% Ca", "family": "dipole layers between amorphous silica and largely crystalline hafnia", "design": {"dopant": "Ca", "codopant": "Sn", "share": 75}, "added_cations_1e14_per_cm2": {"Ca": 1.81, "Sn": 5.44}, "method": "Learned potentials made this structure. NEP89 quenched the two films, and PET-MAD relaxed them, and then, with every mass set to 25 u, melted the middle of the stack at 5000 K, held it at 3200 K for 4.5 ps, cooled it to 1400 K in 9 ps and then to 100 K, and relaxed it. r²SCAN at 500 eV (PAW, Γ point, dipole correction) then relaxed it for up to 12 steps, towards 0.12 eV/Å. Atoms tagged 0 stayed where the potentials put them, and those tagged 2 moved as one body. The undoped stacks' and crystalline oxides' values were calculated beforehand in the DFT code, with the same PAW files. A threshold shift is the vacuum step of a blank, which is the same stack with a layer of HfO₂, less this stack's.", "check_against_measurements": "This method missed its check: for six elements, differences between mean shifts were 0.32 V off, where 0.25 was allowed and predicting no change gives 0.44. That supports a large change's direction, and not its size. The other quantities are unchecked. No measured shift was compared for Ca. No measured shift was compared for Sn.", "limits": "There is no silicon channel, gate metal or fixed charge, and the layer was put at the interface by hand. The potentials have no explicit long-range electrostatics. PET-MAD's energies favour large dipoles more than r²SCAN's do, so it probably exaggerates differences between layers. The slab's free faces can set its gap. The melt's height is fixed by an assumed volume for each oxide, which the added thickness mostly repeats.", "note": "This is one small glass. Its step scatters from glass to glass by 0.6 to 1.2 V, depending on the layer, so only the mean of many is a prediction. A state's shares are as the DFT code divides it among the atoms, and another division would give other shares.", "zero_of_the_shifts": "The blank only adds HfO₂ to HfO₂, which should shift nothing, yet its vacuum step lies 0.26 ± 0.05 V from that of the stack with no layer, for an unknown cause. So the zero of these shifts is unsure by about that much, and those from the blank were mostly more negative than the measured ones. This layer's mean shift is negative from the blank and positive from the stack with no layer, so the calculation doesn't show which way it moves a threshold.", "threshold_shift_of_all_cells_V": {"mean": -0.205, "standard_error": 0.081, "cells": 120, "mean_from_the_stack_with_no_layer": 0.043}, "r2SCAN": {"vacuum_step_hafnia_less_silica_eV": -0.669, "slab_gap_eV": 2.482, "highest_filled_state_shares": {"Si": 0.0, "O": 0.95, "Hf": 0.05, "Sn": 0.0, "Ca": 0.0}, "lowest_empty_state_shares": {"Si": 0.04, "O": 0.59, "Hf": 0.01, "Sn": 0.35, "Ca": 0.01}, "threshold_shift_V": -1.733, "largest_force_left_eV_per_angstrom": 0.112, "dopants": {"Ca": {"effective_coordination_number": 5.96, "oxygen_bond_angstrom": 2.447, "share_of_its_oxygens_on_Si": 0.5, "share_of_its_oxygens_on_Hf": 0.43}, "Sn": {"effective_coordination_number": 4.43, "oxygen_bond_angstrom": 1.988, "share_of_its_oxygens_on_Si": 0.68, "share_of_its_oxygens_on_Hf": 0.24}}, "Si_O_Si_bridges": 39, "oxygens_on_one_Si": 18, "O_O_bonds": 0}, "structure_from_the_learned_potentials": {"cell_angstrom": [10.5, 10.5, 29.0], "elements": "Si O O O O O Si Si Si O O Si O O O O Si O Si O O Si Si O O O Si O O Si O O Si Si O Si O Si O O Si Si Si O O O O O Si O O O O O O O O O Si O O O Si O Si O Si O O O Si O Hf Hf Hf O O O O O O O O O O O O Hf Hf Hf O O Hf Hf Hf O Hf Hf O Hf Hf O O O O O Hf O O O Hf Hf O Hf O O O Hf O Hf O O O O O O O O Hf O O O O O O Hf Hf Hf O Hf O O O O O O Sn Sn Sn Ca O O O Sn O O O O Sn O O Ca Sn O O O", "tags": "1110001011101001010110000001010001111000110010010101001010110110100101012222112221122111111211222121212111221111211122122111122222122121222111221111111111111111111111", "positions_angstrom": [[7.895, 5.562, 11.032], [8.978, 5.375, 9.814], [3.569, 9.773, 11.637], [1.648, 9.165, 5.55], [3.771, 7.743, 5.172], [7.476, 1.032, 5.813], [2.69, 8.879, 16.265], [8.667, 5.42, 8.226], [4.382, 3.718, 13.067], [5.957, 6.823, 16.258], [6.564, 4.773, 10.569], [5.131, 8.196, 5.959], [10.389, 0.035, 12.69], [7.151, 5.95, 8.106], [3.136, 3.356, 7.115], [4.988, 4.339, 16.799], [9.757, 3.975, 6.204], [8.58, 5.061, 12.396], [4.71, 3.02, 7.087], [7.881, 1.972, 18.23], [2.111, 4.062, 9.451], [0.182, 9.459, 6.166], [2.316, 7.725, 5.868], [6.136, 0.165, 7.835], [9.752, 8.157, 5.828], [8.655, 4.036, 7.392], [6.038, 0.501, 6.275], [1.24, 8.727, 11.109], [9.465, 2.635, 5.398], [2.158, 3.377, 10.949], [4.958, 1.707, 6.149], [1.26, 6.576, 5.449], [10.224, 6.617, 6.013], [2.725, 8.882, 10.513], [6.556, 9.19, 15.202], [3.58, 0.53, 10.553], [2.384, 5.818, 16.195], [5.891, 5.716, 7.117], [1.317, 1.88, 8.417], [0.708, 3.971, 6.921], [6.475, 0.295, 9.39], [5.536, 8.426, 16.175], [0.189, 0.71, 8.575], [9.818, 6.382, 7.585], [7.292, 9.419, 12.6], [0.458, 9.828, 7.742], [9.933, 0.17, 5.45], [2.817, 10.128, 9.413], [9.016, 1.282, 6.166], [0.657, 3.339, 11.488], [6.062, 6.858, 5.943], [0.006, 0.423, 10.135], [9.345, 1.273, 7.787], [4.539, 5.926, 8.009], [3.449, 7.591, 9.864], [2.402, 7.455, 7.478], [7.433, 1.525, 9.856], [9.585, 5.311, 5.275], [10.489, 9.765, 11.254], [2.815, 1.874, 10.89], [4.741, 8.423, 7.53], [4.733, 5.136, 13.809], [9.672, 1.181, 13.628], [5.104, 2.772, 8.631], [7.661, 8.654, 11.202], [5.697, 9.625, 5.452], [1.774, 3.389, 7.986], [9.244, 8.802, 10.995], [5.662, 4.224, 6.517], [7.355, 7.084, 11.24], [3.788, 7.325, 8.285], [6.889, 9.354, 9.966], [4.316, 4.417, 23.388], [7.816, 9.67, 23.406], [6.066, 1.753, 22.292], [7.816, 0.638, 22.014], [2.54, 7.33, 20.162], [0.793, 4.805, 18.211], [6.068, 8.376, 23.776], [4.317, 3.164, 21.804], [7.82, 8.419, 21.821], [0.591, 7.32, 18.319], [2.917, 10.459, 16.424], [6.064, 5.565, 23.821], [6.063, 0.319, 23.828], [9.628, 9.764, 20.061], [6.133, 1.956, 20.136], [2.337, 6.188, 18.381], [4.323, 8.495, 19.475], [6.281, 5.983, 18.352], [6.134, 7.224, 20.087], [4.316, 0.637, 22.006], [9.509, 5.972, 18.484], [0.814, 3.447, 19.713], [4.316, 9.672, 23.403], [0.816, 0.638, 22.007], [0.816, 4.419, 23.394], [7.794, 3.378, 19.676], [4.319, 8.417, 21.82], [6.278, 0.649, 18.327], [7.815, 4.417, 23.392], [3.188, 4.085, 12.006], [2.566, 0.322, 23.824], [4.397, 1.715, 18.287], [7.86, 4.71, 18.114], [4.357, 6.571, 18.366], [2.568, 7.007, 22.301], [9.563, 3.125, 23.767], [9.52, 7.574, 14.03], [9.559, 2.005, 20.221], [4.315, 3.199, 19.762], [0.963, 8.779, 19.652], [9.569, 8.378, 23.777], [7.844, 8.606, 19.714], [9.546, 4.499, 19.974], [1.415, 8.419, 15.369], [7.817, 5.893, 22.008], [9.566, 1.756, 22.296], [5.322, 9.198, 17.566], [9.568, 7.008, 22.302], [2.568, 5.566, 23.821], [2.811, 9.916, 19.603], [0.695, 10.159, 18.107], [9.435, 7.223, 20.208], [2.452, 2.039, 20.074], [2.568, 3.126, 23.759], [0.812, 3.165, 21.81], [9.567, 0.321, 23.828], [2.566, 1.754, 22.29], [7.816, 3.166, 21.806], [7.972, 9.982, 18.118], [9.566, 5.566, 23.822], [0.818, 5.89, 22.008], [0.507, 2.155, 18.138], [0.817, 8.416, 21.82], [9.523, 0.708, 18.662], [0.816, 9.672, 23.402], [6.067, 7.008, 22.3], [6.065, 3.124, 23.761], [2.286, 0.957, 18.141], [5.909, 4.446, 19.676], [5.989, 9.77, 19.839], [4.318, 5.89, 22.003], [2.566, 8.378, 23.774], [5.979, 1.312, 16.185], [7.859, 7.277, 18.175], [4.295, 5.812, 15.618], [8.263, 8.956, 14.292], [10.007, 3.852, 12.976], [0.72, 3.674, 16.184], [4.215, 2.592, 14.242], [0.15, 2.297, 14.306], [9.775, 5.789, 16.414], [6.107, 2.926, 10.307], [2.802, 4.527, 19.592], [4.042, 8.185, 15.456], [8.631, 2.212, 12.881], [5.146, 0.812, 10.271], [0.439, 6.709, 15.185], [8.747, 0.341, 14.695], [5.549, 2.877, 12.231], [6.49, 1.271, 13.937], [4.404, 2.471, 16.255], [2.769, 8.228, 17.736], [0.66, 5.026, 14.104], [2.541, 2.577, 16.768]]}, "structure_after_r2SCAN": {"cell_angstrom": [10.5, 10.5, 29.0], "elements": "Si O O O O O Si Si Si O O Si O O O O Si O Si O O Si Si O O O Si O O Si O O Si Si O Si O Si O O Si Si Si O O O O O Si O O O O O O O O O Si O O O Si O Si O Si O O O Si O Hf Hf Hf O O O O O O O O O O O O Hf Hf Hf O O Hf Hf Hf O Hf Hf O Hf Hf O O O O O Hf O O O Hf Hf O Hf O O O Hf O Hf O O O O O O O O Hf O O O O O O Hf Hf Hf O Hf O O O O O O Sn Sn Sn Ca O O O Sn O O O O Sn O O Ca Sn O O O", "tags": "1110001011101001010110000001010001111000110010010101001010110110100101012222112221122111111211222121212111221111211122122111122222122121222111221111111111111111111111", "positions_angstrom": [[7.83, 5.408, 10.991], [8.968, 5.351, 9.812], [3.392, 9.72, 11.613], [1.648, 9.165, 5.55], [3.771, 7.743, 5.172], [7.476, 1.032, 5.813], [2.416, 8.402, 16.066], [8.667, 5.42, 8.226], [4.194, 3.481, 13.009], [5.735, 6.392, 16.082], [6.53, 4.644, 10.421], [5.131, 8.196, 5.959], [10.2, -0.308, 12.612], [7.151, 5.95, 8.106], [3.136, 3.356, 7.115], [4.716, 3.87, 16.66], [9.757, 3.975, 6.204], [8.409, 4.721, 12.313], [4.71, 3.02, 7.087], [7.568, 1.466, 18.003], [2.048, 4.067, 9.447], [0.182, 9.459, 6.166], [2.316, 7.725, 5.868], [6.136, 0.165, 7.835], [9.752, 8.157, 5.828], [8.655, 4.036, 7.392], [6.038, 0.501, 6.275], [1.115, 8.545, 10.975], [9.465, 2.635, 5.398], [2.023, 3.27, 10.888], [4.958, 1.707, 6.149], [1.26, 6.576, 5.449], [10.224, 6.617, 6.013], [2.62, 8.785, 10.476], [6.258, 8.768, 14.977], [3.465, 0.436, 10.488], [2.068, 5.322, 16.041], [5.891, 5.716, 7.117], [1.317, 1.88, 8.417], [0.708, 3.971, 6.921], [6.384, 0.144, 9.403], [5.278, 7.972, 15.973], [0.189, 0.71, 8.575], [9.818, 6.382, 7.585], [7.228, 9.284, 12.491], [0.458, 9.828, 7.742], [9.933, 0.17, 5.45], [2.728, 10.013, 9.353], [9.016, 1.282, 6.166], [0.498, 3.112, 11.325], [6.062, 6.858, 5.943], [-0.003, 0.348, 10.121], [9.345, 1.273, 7.787], [4.539, 5.926, 8.009], [3.443, 7.536, 9.865], [2.402, 7.455, 7.478], [7.368, 1.317, 9.948], [9.585, 5.311, 5.275], [10.362, 9.581, 11.119], [2.743, 1.803, 10.772], [4.741, 8.423, 7.53], [4.56, 4.843, 13.8], [9.477, 0.823, 13.549], [5.104, 2.772, 8.631], [7.549, 8.491, 11.103], [5.697, 9.625, 5.452], [1.774, 3.389, 7.986], [9.096, 8.697, 10.706], [5.662, 4.224, 6.517], [7.3, 6.919, 11.278], [3.788, 7.325, 8.285], [6.665, 9.143, 9.909], [3.99, 3.886, 23.163], [7.49, 9.138, 23.181], [5.739, 1.221, 22.066], [7.49, 0.106, 21.789], [2.226, 6.825, 19.93], [0.475, 4.311, 18.039], [5.741, 7.844, 23.551], [3.991, 2.632, 21.578], [7.493, 7.887, 21.596], [0.268, 6.829, 18.074], [2.626, 9.981, 16.207], [5.737, 5.033, 23.596], [5.736, -0.213, 23.602], [9.297, 9.256, 19.827], [5.815, 1.436, 19.908], [2.012, 5.681, 18.194], [4.0, 8.011, 19.255], [5.976, 5.462, 18.154], [5.791, 6.706, 19.854], [3.99, 0.105, 21.781], [9.189, 5.459, 18.289], [0.488, 2.921, 19.504], [3.989, 9.14, 23.178], [0.489, 0.106, 21.782], [0.489, 3.887, 23.169], [7.476, 2.859, 19.463], [3.992, 7.885, 21.595], [5.964, 0.155, 18.117], [7.488, 3.885, 23.167], [2.998, 3.944, 11.995], [2.239, -0.21, 23.599], [4.09, 1.203, 18.067], [7.551, 4.198, 17.908], [4.042, 6.053, 18.05], [2.241, 6.475, 22.076], [9.236, 2.594, 23.542], [9.231, 7.212, 13.932], [9.246, 1.483, 19.988], [3.999, 2.693, 19.547], [0.626, 8.266, 19.437], [9.242, 7.846, 23.552], [7.52, 8.102, 19.499], [9.22, 3.98, 19.769], [1.161, 7.949, 15.147], [7.49, 5.361, 21.783], [9.239, 1.224, 22.07], [5.012, 8.747, 17.348], [9.241, 6.477, 22.077], [2.241, 5.034, 23.596], [2.497, 9.414, 19.389], [0.386, 9.651, 17.894], [9.143, 6.718, 19.984], [2.13, 1.528, 19.838], [2.241, 2.594, 23.534], [0.485, 2.633, 21.585], [9.241, -0.211, 23.603], [2.24, 1.223, 22.065], [7.489, 2.634, 21.581], [7.652, 9.468, 17.887], [9.239, 5.034, 23.597], [0.491, 5.358, 21.782], [0.189, 1.656, 17.898], [0.49, 7.884, 21.595], [9.208, 0.198, 18.426], [0.49, 9.14, 23.177], [5.74, 6.476, 22.075], [5.738, 2.592, 23.536], [1.974, 0.457, 17.921], [5.596, 3.931, 19.475], [5.674, 9.261, 19.624], [3.991, 5.359, 21.778], [2.24, 7.846, 23.549], [5.681, 0.859, 15.962], [7.554, 6.77, 17.977], [4.003, 5.423, 15.593], [8.033, 8.628, 14.215], [9.823, 3.482, 12.839], [0.483, 3.26, 16.018], [3.97, 2.261, 14.067], [-0.017, 1.939, 14.158], [9.467, 5.278, 16.204], [6.084, 2.79, 10.304], [2.498, 4.016, 19.382], [3.773, 7.695, 15.274], [8.439, 1.85, 12.786], [5.031, 0.688, 10.206], [0.142, 6.278, 15.055], [8.579, -0.007, 14.649], [5.41, 2.728, 12.163], [6.28, 0.944, 13.781], [4.116, 2.023, 16.073], [2.466, 7.739, 17.529], [0.456, 4.679, 13.912], [2.256, 2.102, 16.579]]}, "run_times": ["melt and quench of 2 cells with the learned potential PET-MAD, 64 runs (166 atoms): 2,030 to 5,473 s each on 4 vCPUs (AMD EPYC, Intel Xeon).", "r²SCAN relaxation, 126 runs (166 atoms): 122 to 878 s each on 16 vCPUs (AMD EPYC, Intel Xeon).", "HSE06 single point, 4 runs (166 atoms): 543 to 712 s each on 16 vCPUs (AMD EPYC, Intel Xeon)."]}